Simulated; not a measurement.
{"fragment": "Si2H6", "formula": "Si2H6", "covered_by": "Si*, 12 in the cell, or 10.7 a nm²", "face": "Mo(110)", "about": "Part of a network of reactions for the thermal atomic layer deposition of Mo on itself. The slab was cut from the crystal at rev-vdW-DF2's lattice (a = 3.149 Å), and is 6.7 Å thick, with its lowest 50% of atoms held. In rev-vdW-DF2's tests of this slab with Cl, CO and an adatom, a finer k-mesh than the energies' moved an energy of adsorption by up to 0.03 eV (1.5%), a wider cell (where the site was the same) by 0.02 eV (0.8%), and more held layers by 0.02 eV (0.9%), where the percentages are of those energies' mean size. ", "method": "Plane-wave PAW DFT in our DFT code. rev-vdW-DF2 made the structures and vibrations, from starts that learned potentials proposed, and r²SCAN+rVV10, optB88-vdW and RPBE are single points on those structures. optB88-vdW is close kin to rev-vdW-DF2, so their agreement shows little. RPBE has no dispersion, so it binds large fragments too weakly, to the slab and to each other. A star marks what is adsorbed. Energies are electronic, with no zero-point energy unless they say so. PET-MAD ran with D3 dispersion. The slab is Mo64, with its lowest 32 atoms held, in a cell of 1.12 nm² by 27.5 Å, with a dipole correction. Its k-mesh is 2×2 shifted for structures and 3×3 for energies, which are extrapolated from a Gaussian smearing of 0.2 eV. Each energy had a search for lower electronic states. rev-vdW-DF2's also tested for a magnet, and the other methods have spin only where it found one. In a bond or a structure the slab's atoms are marked (s) and the layer's (l), and z is from the slab's highest atom under the layer alone. Atoms count as bonded within 1.22 times the sum of their covalent radii plus 0.1 Å, and hollows of different stacking aren't told apart. Wavenumbers are with the slab held still, so by the reduced mass the stretch of a bond to one of its atoms is too low, by up to about half where that atom is much the lighter. The layer is held still too, so the stretch of a heavy atom's bond to one of its light atoms can be several times too low. The layer serves as the surface. Its atoms stay near their places in the lowest arrangement found in which all touch the slab, and none of the slab's moves by over about 1.8 Å. Each energy is taken against that layer alone. Whatever the equation names is added to the whole layer. Whether such a layer would form, or last at a process's temperature, isn't tested here.", "the_layer_alone_in_rev-vdW-DF2": {"copies_by_their_bonds": {"Si to 4 Mo": 8, "Si to 3 Mo": 4}, "contacts_of_bonding_length_between_copies": {"Si–Si": 12}}, "known_errors": ["Against 9 binding energies of H, O and small molecules on Ru, Rh and Ir, derived from measurements, the mean absolute error was 0.33 eV (29% of the mean size) in rev-vdW-DF2, 0.49 (43%) in r²SCAN+rVV10, 0.33 (29%) in optB88-vdW and 0.29 (25%) in RPBE. In rev-vdW-DF2, all of them were too strong. RPBE's error is mostly that of NH₃ and two alkanes, which it binds too weakly or not at all. In rev-vdW-DF2, 7 differences between them of over 0.2 eV (0.61 on average) were 25% off, and 100% had the right sign. So rev-vdW-DF2 missed our pass mark (0.2 eV and 25%, with differences under 50% off and 85% right in sign). Trends between faces are barely tested. No measured case had a halogen, a precursor or a large ligand, or was on Mo or a compound.", "That check is of clean faces. Among spectators only two values were checked, water's binding among O on Ru and CO's barrier to burning among O on Rh (with 0.44 of a layer, against the measured 0.5), and the mean absolute error was 0.18 eV (20% of the mean size) in rev-vdW-DF2, 0.33 (37%) in r²SCAN+rVV10, 0.18 (21%) in optB88-vdW and 0.27 (30%) in RPBE. These are too few for a pass.", "A lower arrangement may exist. A fragment that is no step's reactant has seldom had such a start.", "Of 161 random states and tops on covered faces, a search twice as long from another seed found one lower by over 0.1 eV for 29 (18%), by 1.12 eV at most, and only a higher one for 25. It found one for 1 of the 2 that had none.", "In 14 random cases with no spin in the narrower cells, VASP's r²SCAN+rVV10 gave the saddles' heights over their two ends within 0.008 eV of this program's on average (1.0% of their mean size), and 0.04 eV at worst."], "search": "The learned potential PET-MAD relaxed 40 starts, and then 16 changes to the lowest. The starts brought the free molecule down onto the layer, so a lower form may lie behind a barrier. Another learned potential relaxed the lowest again, with more starts. DFT relaxed 5 of the proposed structures.", "reaction": "Si2H6(g) → Si2H6*", "its_energy_eV": {"covered": {"rev-vdW-DF2": -0.4, "r²SCAN+rVV10": -0.4, "optB88-vdW": -0.47, "RPBE": 0.22, "range": "0.69 eV, 185% of their mean size (0.07 eV without RPBE)", "signs": "differ, but only by RPBE's"}}, "in_rev-vdW-DF2": {"bonded": "no bond to the slab", "bonds_to_the_slab_Å": "none, and the nearest contact is 3.03 Å", "own_bonds_Å": {"Si1–H2": 1.5, "Si1–H3": 1.49, "Si1–H4": 1.5, "Si1–Si5": 2.35, "Si5–H6": 1.5, "Si5–H7": 1.5, "Si5–H8": 1.5}, "bader_charge_e": -0.04, "bader_charges_e": {"Si1": 1.94, "H2": -0.65, "H3": -0.65, "H4": -0.65, "Si5": 1.92, "H6": -0.66, "H7": -0.65, "H8": -0.65}, "work_function_eV": {"the_layer_alone": 5.19, "with_it": 5.15}, "wavenumbers_cm-1": "32 34 50 57 85 140 187 357 375 415 599 603 797 876 895 898 913 919 2120 2135 2139 2144 2149 2155", "structure_Å": "Si1 0.00 0.00 5.66; H2 -1.34 0.10 5.01; H3 0.77 1.24 5.37; H4 -0.20 -0.10 7.14; Si5 1.15 -1.91 4.92; H6 1.33 -1.90 3.43; H7 2.51 -1.96 5.54; H8 0.40 -3.14 5.29"}, "notes": ["On the clean face it relaxed to SiH3SiH2* + H*."], "run_times": ["a search for a fragment's layers with the learned potential PET-MAD (89 atoms): 1,412 s on 16 vCPUs (AMD EPYC).", "anneals by molecular dynamics, and relaxations with a learned potential, and not DFT (76 atoms): 113 s on one shared H100.", "relaxations with a learned potential, and not DFT, 2 runs (76 to 84 atoms): 1 to 11 s each on one shared H100.", "rev-vdW-DF2 relaxation of a slab in our DFT code, 9 runs (76 to 84 atoms): 47 to 322 s each on 16 vCPUs (AMD EPYC).", "rev-vdW-DF2 single point on a slab in our DFT code, with a search for lower electronic states, 4 runs (76 to 84 atoms): 39 to 544 s each on 16 vCPUs (AMD EPYC).", "a search for a fragment's poses with the learned potential PET-MAD (84 atoms): 212 s on 16 vCPUs (AMD EPYC).", "r²SCAN+rVV10 single point on a slab in our DFT code, with a search for lower electronic states, 2 runs (76 to 84 atoms): 149 to 210 s each on 16 vCPUs (AMD EPYC).", "optB88-vdW single point on a slab in our DFT code, with a search for lower electronic states, 2 runs (76 to 84 atoms): 47 to 82 s each on 16 vCPUs (AMD EPYC).", "RPBE single point on a slab in our DFT code, with a search for lower electronic states, 2 runs (76 to 84 atoms): 33 to 77 s each on 16 vCPUs (AMD EPYC).", "rev-vdW-DF2 force constants of an adsorbate by finite differences in our DFT code, 2 runs (84 atoms): 515 to 549 s each on 16 vCPUs (AMD EPYC)."]}